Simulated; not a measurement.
{"formula": "TaN", "space_group": "I4_1md", "property": "dielectric response", "method": {"name": "r²SCAN perturbation theory, at 0 K", "program": "dft"}, "notes": ["In our tests on crystals that have gaps under 1.5 eV and no Pb or Bi, the electronic permittivity was up to 40% off.", "The indices and the reflectance, at normal incidence, hold well below the gap and above the vibrations, and the polarisability is by Clausius and Mossotti's relation. A single permittivity is a mean over directions, and the single index and the reflectance follow from the mean electronic permittivity. The principal indices are listed lowest first, and the birefringence is their spread.", "Tensors have x along a and y in the plane of a and b, and a Born tensor is that of the atom at its site's listed position, with a row for each direction of the field.", "The listed frequencies are harmonic, at Γ and transverse, with each degenerate set given once. Stability away from Γ wasn't calculated.", "The static permittivity is for a cell that keeps its shape, so it leaves out any part from a piezoelectric strain.", "The values leave out spin–orbit coupling.", "The remaining notes are on the crystal's structure and ground state.", "With spin–orbit coupling a gap in r²SCAN is usually too narrow, so it needn't be nearer the real one than the gap without."], "caution": "Some of these results are doubtful; see the notes after them.", "values": {"static_permittivity": 22.1, "electronic_permittivity": 19.3, "ionic_permittivity": 2.82, "refractive_index": 4.39, "principal_refractive_indices": [4.222, 4.473, 4.473], "birefringence": 0.251, "reflectance_below_the_gap": 0.396, "electronic_polarisability_Å3_per_formula_unit": 4.42, "static_permittivity_tensor": [[23.7, 0, 0], [0, 23.7, 0], [0, 0, 18.9]], "electronic_permittivity_tensor": [[20.0, 0, 0], [0, 20.0, 0], [0, 0, 17.8]], "born_charges_e": [{"site": "Ta", "mean": 1.98, "tensor": [[1.89, 0, 0], [0, 2.75, 0], [0, 0, 1.31]]}, {"site": "N", "mean": -1.98, "tensor": [[-1.7, 0, 0], [0, -2.93, 0], [0, 0, -1.31]]}], "infrared_active_frequencies_cm-1": [168, 528, 529, 552], "permittivity_that_each_adds": [0.09, 2.07, 0.36, 0.3], "other_optical_frequencies_cm-1": [273, 602], "highest_polar_longitudinal_frequency_cm-1": 579}, "measured": ["Measured on TaN (phase not stated): refractive index 3.343 (film, at 632.8 nm)."], "structure": {"cell": {"a": 2.901, "c": 10.239}, "sites": [["Ta", "4a", 0, 0, 0], ["N", "4a", 0, 0, 0.4185]], "relaxed_in": "r²SCAN", "starting_structure": "a calculated one from the Alexandria database"}, "ground_state": {"method": "r²SCAN", "program": "dft", "energy_above_hull_meV_per_atom": 60, "magnetic_order": "none"}, "notes_on_the_results": {"notes": ["The k-mesh may be coarse for the vibrations. It wasn't refined further, since a small error in their forces would change the static permittivity by under 4%.", "The least direct gap is only 1.06 eV in r²SCAN, whose gaps are usually too narrow, so the electronic permittivity and the figures that grow with it may be too large. In our tests r²SCAN's ε∞ was 7% above measurement in GaAs, but 29% in Cu₂O, whose band edge has d states.", "Of the 2.82 that the ions add to the mean permittivity, 2.07 comes from the vibration at 528 cm⁻¹ (kinetic energy 95% N), 0.36 from that at 529 cm⁻¹ (93% N) and 0.30 from that at 552 cm⁻¹ (96% N). The polar vibrations' mean frequency, weighted by what each adds and taken over inverse squares, is 531 cm⁻¹. That leaves out those under 528 cm⁻¹, which together add only 0.09.", "The lowest optical vibration's kinetic energy is 98% Ta, and the highest one's 99% N.", "The remaining notes are on the crystal's structure and ground state.", "The crystal lies 60 meV per atom above another structure of this formula, a measured one (COD 2106407) in space group P-62m.", "At its size, the gap in r²SCAN is typically 20 to 40% too narrow, by our tests, and can be under half the real one."], "on_the_method": {"known_error": "In our tests against measurements, in r²SCAN, electronic permittivities over 5, in transition metals' compounds, were typically 16% too high (12 crystals), and static ones from 20 to 40 were 16% off (20, mostly measured at room temperature)."}}, "run_times": {"this_property": ["r²SCAN DFPT Γ-point phonons, permittivity and Born charges with their ground state (4 atoms, 512 k-points, 1,728-point k-mesh for the density and further k-points of its own for the field's response): 90 s on 4 vCPUs (Intel Xeon)."]}}